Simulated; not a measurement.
{"formula": "FrVOCl4", "space_group": "C2", "property": "band gap under pressure", "method": {"name": "r²SCAN+U+rVV10 (U = 1 eV on V), from cells of slightly less and more volume with the shape and atoms relaxed, at 0 K", "program": "dft", "known_error": "In our tests of r²SCAN on nine mostly stiff crystals without moments, the gap's dE/d ln V was on average 1.0 eV from the measured one and its dE/dP 7 meV per GPa, though a soft crystal's error per GPa can be many times that."}, "notes": ["The slopes leave out spin–orbit coupling, which can change them.", "The remaining notes are on the crystal's structure and ground state.", "Nearly all the compounds of Fr from which the hull is built are copies of like elements' compounds, so a missing competing phase is likelier than usual.", "In our tests on five chlorides and bromides, the gap in r²SCAN with a U was up to 1.5 eV too narrow."], "caution": "Some of these results are doubtful; see the notes after them.", "values": {"gap_slope_with_pressure_meV_per_GPa": -12.3, "gap_slope_with_log_volume_eV": 0.16, "least_direct_gap_slope_with_log_volume_eV": 0.14, "hydrostatic_bulk_modulus_GPa": 12.8}, "structure": {"cell": {"a": 11.011, "b": 5.281, "c": 6.979, "beta": 109.84}, "sites": [["Fr", "2a", 0, 0, 0], ["V", "2b", 0, 0.409, 0.5], ["O", "2b", 0, 0.1124, 0.5], ["Cl", "4c", 0.149, 0.5117, 0.3585], ["Cl", "4c", 0.1522, 0.5052, 0.8077]], "relaxed_in": "r²SCAN+U+rVV10 (U = 1 eV on V)", "starting_structure": "a guess, made by putting other elements into another crystal's structure, with its cell estimated from like compounds, by learned potentials and a fit to DFT's volumes"}, "ground_state": {"method": "r²SCAN+U+rVV10", "program": "dft", "energy_above_hull_meV_per_atom": 3, "band_gap_eV": 1.56, "band_gap_with_spin_orbit_eV": 1.56, "magnetic_order": "none"}, "notes_on_the_results": {"notes": ["With 2% less and more volume (steps of 0.02 in ln V), and the shape and atoms relaxed, the pressure changes by +0.27 and −0.24 GPa, which is a bulk modulus of 12.8 GPa. Each 1% of volume changes a by 0.39%, b by 0.58% and c by 0.13%, and the angles too.", "The r²SCAN+U+rVV10 gap changes by −3 meV when squeezed and by +3 meV when stretched, so dE/d ln V is 0.16 eV and dE/dP is −12.3 meV per GPa.", "The gap stays direct, so the least direct gap has nearly the same slope.", "A slope of under 1 eV in the volume is within the method's error, so even its sign is unsure."]}, "run_times": {"this_property": ["r²SCAN+U+rVV10 relaxation in a fixed cell, 9 runs (7 atoms, 245 k-points): from 14 s (1 step) to 1.9 min (7 steps) on 16 vCPUs, summing to 7.1 min.", "r²SCAN+U+rVV10 single point with band energies, 3 runs (7 atoms, 245 k-points, bands at 68 k-points): 10 to 21 s each on 16 vCPUs, summing to 49 s.", "Together these used 2.1 vCPU-hours."]}}